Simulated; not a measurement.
{"material": "amorphous SiO₂/largely crystalline HfO₂ with an oxide layer of 50% Tb and 50% Ti", "family": "dipole layers between amorphous silica and largely crystalline hafnia", "design": {"dopant": "Tb", "codopant": "Ti", "share": 50}, "added_cations_1e14_per_cm2": {"Tb": 3.63, "Ti": 3.63}, "method": "Learned potentials made this structure. NEP89 quenched the two films, and PET-MAD relaxed them, and then, with every mass set to 25 u, melted the middle of the stack at 5000 K, held it at 3200 K for 4.5 ps, cooled it to 1400 K in 9 ps and then to 100 K, and relaxed it. r²SCAN in our DFT code at 500 eV (PAW, Γ point, dipole correction) then relaxed it for up to 12 steps, towards 0.12 eV/Å. Atoms tagged 0 stayed where the potentials put them, and those tagged 2 moved as one body. The undoped stacks' and crystalline oxides' values were calculated beforehand in our DFT code, with the same PAW files. A threshold shift is the vacuum step of a blank, which is the same stack with a layer of HfO₂, less this stack's. The learned potential is poor for open 4f shells, so it melted Y in place of Tb, and only the DFT relaxation tells the two apart. There Tb is trivalent, with its 4f electrons held in the core, so their levels are left out of the gap.", "check_against_measurements": "This method missed its check: for six elements, differences between mean shifts were 0.32 V off, where 0.25 was allowed and predicting no change gives 0.44. That supports a large change's direction, and not its size. The other quantities are unchecked. No measured shift was compared for Tb. Measured with Ti alone, in other stacks: about +0.25 V for 1 nm of its oxide (Maeng et al., Applied Physics Letters 96, 082905, 2010).", "limits": "There is no silicon channel, gate metal or fixed charge, and the layer was put at the interface by hand. The potentials have no explicit long-range electrostatics. PET-MAD's energies favour large dipoles more than r²SCAN's do, so it probably exaggerates differences between layers. The slab's free faces can set its gap. The melt's height is fixed by an assumed volume for each oxide, which the added thickness mostly repeats.", "note": "This is one small glass. Its step scatters from glass to glass by 0.6 to 1.2 V, depending on the layer, so only the mean of many is a prediction. A state's shares are as our DFT code divides it among the atoms, and another division would give other shares.", "caution": "Some of these results are doubtful; see the notes after them.", "zero_of_the_shifts": "The blank only adds HfO₂ to HfO₂, which should shift nothing, yet its vacuum step lies 0.26 ± 0.05 V from that of the stack with no layer, for an unknown cause. So the zero of these shifts is unsure by about that much, and those from the blank were mostly more negative than the measured ones. This layer's mean shift is negative from the blank and positive from the stack with no layer, so the calculation doesn't show which way it moves a threshold.", "threshold_shift_of_all_cells_V": {"mean": -0.234, "standard_error": 0.068, "cells": 128, "mean_from_the_stack_with_no_layer": 0.031}, "r2SCAN": {"vacuum_step_hafnia_less_silica_eV": -1.885, "slab_gap_eV": 2.75, "highest_filled_state_shares": {"O": 0.94, "Si": 0.0, "Hf": 0.05, "Ti": 0.0, "Tb": 0.01}, "lowest_empty_state_shares": {"O": 0.19, "Si": 0.0, "Hf": 0.03, "Ti": 0.78, "Tb": 0.0}, "threshold_shift_V": 0.095, "largest_force_left_eV_per_angstrom": 0.108, "dopants": {"Tb": {"effective_coordination_number": 5.31, "oxygen_bond_angstrom": 2.259, "share_of_its_oxygens_on_Si": 0.3, "share_of_its_oxygens_on_Hf": 0.8}, "Ti": {"effective_coordination_number": 4.47, "oxygen_bond_angstrom": 1.871, "share_of_its_oxygens_on_Si": 0.17, "share_of_its_oxygens_on_Hf": 0.78}}, "Si_O_Si_bridges": 44, "oxygens_on_one_Si": 9, "O_O_bonds": 0}, "structure_from_the_learned_potentials": {"cell_angstrom": [10.5, 10.5, 29.0], "elements": "O O Si O Si O Si O O O O Si O Si O O Si O O O O O O Si O O O O Si O O O Si Si Si O O Si O O Si O Si O O Si Si O O Si O Si Si O Si Si O O O O O O O O O O O Si O O Si Si Hf O O Hf O Hf Hf O O O O O O Hf O Hf O O O O O Hf Hf O Hf Hf O O Hf Hf O O Hf Hf Hf O O Hf O Hf O O O O O O Hf Hf O O O Hf O Hf O O O O O O O O O O O O Hf O O O Hf Hf Ti Tb Ti O Tb O Tb O O O O O O O O Ti O O Ti O Tb O", "tags": "1110001100010010101011111100111101111010010011000101000010111001101101012222221122122222112122221221112112112121112222121212112111211111211211211111111111111111111111", "positions_angstrom": [[7.018, 2.489, 10.249], [3.46, 5.525, 9.98], [0.532, 6.259, 10.834], [10.055, 2.446, 8.948], [4.059, 4.326, 5.998], [10.076, 6.903, 7.79], [3.334, 6.392, 11.377], [8.863, 9.219, 12.068], [9.13, 8.247, 5.911], [6.52, 6.773, 7.753], [8.006, 0.011, 5.843], [4.6, 8.941, 10.508], [5.602, 4.932, 5.932], [1.937, 6.441, 5.69], [1.12, 7.335, 9.745], [5.473, 0.71, 6.58], [7.379, 7.362, 14.219], [7.048, 4.171, 7.985], [7.308, 7.283, 12.565], [9.766, 10.467, 7.696], [9.008, 0.363, 10.142], [5.479, 7.859, 9.714], [3.756, 9.687, 9.316], [2.947, 0.569, 9.313], [4.755, 3.261, 9.208], [6.546, 3.959, 13.047], [3.003, 5.303, 5.152], [2.064, 6.485, 7.315], [9.402, 0.165, 11.681], [6.074, 4.82, 10.638], [2.038, 3.43, 9.206], [4.48, 5.87, 12.412], [3.913, 1.186, 6.424], [8.422, 7.767, 11.486], [6.328, 3.677, 9.45], [5.518, 9.953, 11.33], [1.789, 6.073, 11.854], [9.46, 9.825, 6.206], [6.389, 8.415, 14.967], [7.665, 1.368, 8.038], [1.809, 9.397, 5.947], [8.004, 7.833, 9.907], [6.841, 5.403, 6.929], [6.835, 9.361, 7.956], [9.735, 6.826, 11.579], [0.564, 3.359, 9.821], [6.793, 7.977, 8.812], [0.389, 10.054, 5.422], [3.007, 0.001, 5.715], [3.751, 2.256, 13.445], [3.948, 2.685, 5.706], [3.453, 4.207, 9.029], [1.074, 7.456, 8.15], [0.328, 6.162, 5.385], [9.141, 1.09, 8.712], [9.542, 6.713, 6.263], [2.377, 1.488, 12.968], [3.537, 4.511, 7.479], [3.331, 1.357, 10.725], [7.338, 2.916, 15.526], [0.052, 4.854, 10.143], [3.166, 1.264, 7.87], [1.465, 8.93, 7.51], [0.812, 2.654, 11.312], [3.526, 7.998, 11.311], [2.218, 7.992, 5.185], [0.435, 0.412, 12.193], [5.367, 4.546, 12.096], [8.254, 5.712, 6.15], [1.399, 0.455, 9.88], [6.946, 0.243, 7.086], [1.768, 1.195, 11.389], [9.886, 8.792, 23.411], [2.883, 2.295, 21.842], [8.132, 4.699, 23.837], [8.135, 0.885, 22.322], [9.881, 2.297, 21.839], [4.634, 0.885, 22.326], [4.896, 5.106, 18.158], [8.149, 1.573, 20.178], [2.883, 7.543, 21.826], [1.135, 9.937, 23.843], [6.397, 9.243, 18.229], [8.138, 9.941, 23.843], [9.885, 5.016, 22.023], [6.385, 8.794, 23.415], [6.383, 10.27, 22.033], [1.136, 6.13, 22.305], [6.851, 4.134, 18.932], [1.039, 1.094, 20.215], [4.631, 9.94, 23.848], [6.762, 1.605, 17.717], [9.89, 7.543, 21.823], [2.885, 3.548, 23.424], [6.384, 3.552, 23.419], [8.132, 2.255, 23.795], [2.92, 2.348, 19.743], [9.883, 3.549, 23.421], [9.886, 10.27, 22.027], [8.904, 7.601, 14.659], [5.463, 1.976, 15.825], [8.19, 5.37, 18.055], [4.636, 2.253, 23.799], [1.348, 3.602, 19.654], [6.107, 7.725, 19.513], [1.135, 0.884, 22.321], [9.942, 2.478, 19.766], [2.844, 5.594, 18.371], [1.134, 7.494, 23.781], [0.942, 5.127, 18.369], [1.135, 4.693, 23.839], [10.32, 2.476, 13.3], [9.331, 4.183, 13.717], [8.633, 1.343, 12.524], [6.385, 5.016, 22.017], [8.137, 7.501, 23.777], [6.38, 2.296, 21.838], [2.886, 5.013, 22.025], [3.1, 7.339, 19.662], [8.135, 6.134, 22.304], [1.039, 6.532, 20.109], [4.636, 4.697, 23.839], [6.835, 5.935, 14.783], [2.884, 8.792, 23.413], [4.381, 7.553, 18.123], [8.511, 1.258, 16.447], [1.13, 2.25, 23.796], [4.787, 6.136, 20.189], [2.2, 9.01, 18.961], [7.01, 0.566, 15.266], [6.386, 7.546, 21.825], [8.509, 9.759, 16.68], [5.005, 3.76, 16.756], [10.011, 1.589, 15.071], [9.55, 4.31, 19.125], [4.454, 3.513, 19.42], [4.638, 7.5, 23.777], [1.157, 3.528, 14.338], [6.332, 2.313, 19.542], [2.884, 10.268, 22.03], [9.992, 1.498, 17.989], [4.578, 8.767, 20.267], [4.635, 6.132, 22.304], [0.844, 10.366, 18.49], [7.644, 4.363, 14.508], [6.425, 1.283, 11.896], [0.133, 4.772, 15.354], [8.894, 4.872, 16.221], [4.221, 9.963, 18.438], [4.638, 1.071, 20.08], [1.581, 1.878, 16.023], [0.846, 3.814, 16.852], [5.167, 1.487, 13.689], [4.182, 3.38, 12.32], [4.87, 0.103, 16.446], [0.917, 10.053, 16.543], [6.526, 6.409, 17.878], [9.889, 9.136, 19.228], [3.482, 2.462, 15.058], [6.549, 9.599, 16.314], [8.141, 6.737, 20.004], [9.927, 6.694, 18.061], [9.851, 7.499, 19.83], [2.551, 1.245, 18.063], [10.135, 8.215, 16.209], [0.83, 6.301, 15.816]]}, "structure_after_r2SCAN": {"cell_angstrom": [10.5, 10.5, 29.0], "elements": "O O Si O Si O Si O O O O Si O Si O O Si O O O O O O Si O O O O Si O O O Si Si Si O O Si O O Si O Si O O Si Si O O Si O Si Si O Si Si O O O O O O O O O O O Si O O Si Si Hf O O Hf O Hf Hf O O O O O O Hf O Hf O O O O O Hf Hf O Hf Hf O O Hf Hf O O Hf Hf Hf O O Hf O Hf O O O O O O Hf Hf O O O Hf O Hf O O O O O O O O O O O O Hf O O O Hf Hf Ti Tb Ti O Tb O Tb O O O O O O O O Ti O O Ti O Tb O", "tags": "1110001100010010101011111100111101111010010011000101000010111001101101012222221122122222112122221221112112112121112222121212112111211111211211211111111111111111111111", "positions_angstrom": [[7.067, 2.514, 10.225], [3.459, 5.5, 9.976], [0.562, 6.246, 10.825], [10.055, 2.446, 8.948], [4.059, 4.326, 5.998], [10.076, 6.903, 7.79], [3.347, 6.37, 11.369], [8.863, 9.198, 12.04], [9.13, 8.247, 5.911], [6.52, 6.773, 7.753], [8.006, 0.011, 5.843], [4.6, 8.9, 10.48], [5.602, 4.932, 5.932], [1.937, 6.441, 5.69], [1.132, 7.331, 9.744], [5.473, 0.71, 6.58], [7.409, 7.329, 14.128], [7.048, 4.171, 7.985], [7.317, 7.233, 12.484], [9.766, 10.467, 7.696], [9.015, 0.342, 10.132], [5.493, 7.812, 9.72], [3.786, 9.643, 9.268], [2.969, 0.518, 9.283], [4.782, 3.255, 9.209], [6.573, 3.955, 13.002], [3.003, 5.303, 5.152], [2.064, 6.485, 7.315], [9.454, 0.123, 11.656], [6.113, 4.847, 10.603], [2.064, 3.396, 9.171], [4.511, 5.865, 12.391], [3.913, 1.186, 6.424], [8.442, 7.743, 11.436], [6.352, 3.69, 9.438], [5.525, 9.907, 11.292], [1.805, 6.058, 11.864], [9.46, 9.825, 6.206], [6.424, 8.41, 14.824], [7.665, 1.368, 8.038], [1.809, 9.397, 5.947], [8.034, 7.839, 9.866], [6.841, 5.403, 6.929], [6.835, 9.361, 7.956], [9.758, 6.811, 11.557], [0.599, 3.344, 9.789], [6.793, 7.977, 8.812], [0.389, 10.054, 5.422], [3.007, 0.001, 5.715], [3.816, 2.25, 13.342], [3.948, 2.685, 5.706], [3.472, 4.185, 9.023], [1.074, 7.456, 8.15], [0.328, 6.162, 5.385], [9.141, 1.09, 8.712], [9.542, 6.713, 6.263], [2.434, 1.448, 12.929], [3.537, 4.511, 7.479], [3.364, 1.314, 10.685], [7.504, 2.869, 15.376], [0.1, 4.837, 10.135], [3.166, 1.264, 7.87], [1.465, 8.93, 7.51], [0.864, 2.604, 11.26], [3.511, 7.979, 11.283], [2.218, 7.992, 5.185], [0.491, 0.344, 12.151], [5.401, 4.548, 12.048], [8.254, 5.712, 6.15], [1.427, 0.4, 9.85], [6.946, 0.243, 7.086], [1.812, 1.135, 11.352], [10.069, 8.806, 23.22], [3.065, 2.309, 21.652], [8.314, 4.713, 23.647], [8.318, 0.899, 22.132], [10.064, 2.311, 21.649], [4.816, 0.899, 22.135], [5.058, 5.126, 17.952], [8.323, 1.592, 19.991], [3.066, 7.557, 21.635], [1.317, 9.951, 23.652], [6.557, 9.257, 18.071], [8.32, 9.955, 23.653], [10.068, 5.03, 21.832], [6.568, 8.808, 23.224], [6.566, 10.284, 21.843], [1.319, 6.145, 22.115], [7.018, 4.135, 18.749], [1.214, 1.1, 20.03], [4.814, 9.955, 23.658], [6.896, 1.583, 17.554], [10.072, 7.557, 21.632], [3.068, 3.562, 23.233], [6.567, 3.566, 23.228], [8.315, 2.269, 23.604], [3.091, 2.358, 19.554], [10.066, 3.564, 23.231], [10.069, 10.284, 21.837], [8.937, 7.564, 14.55], [5.605, 1.974, 15.657], [8.345, 5.39, 17.912], [4.818, 2.267, 23.608], [1.529, 3.606, 19.44], [6.273, 7.739, 19.347], [1.317, 0.898, 22.131], [10.12, 2.487, 19.577], [3.004, 5.606, 18.168], [1.317, 7.509, 23.591], [1.107, 5.128, 18.159], [1.318, 4.707, 23.649], [10.363, 2.496, 13.177], [9.394, 4.197, 13.571], [8.706, 1.327, 12.477], [6.567, 5.031, 21.827], [8.32, 7.515, 23.586], [6.562, 2.31, 21.648], [3.069, 5.028, 21.835], [3.263, 7.333, 19.474], [8.318, 6.148, 22.113], [1.206, 6.522, 19.921], [4.819, 4.712, 23.649], [6.88, 5.914, 14.734], [3.067, 8.806, 23.223], [4.538, 7.584, 17.943], [8.651, 1.22, 16.297], [1.313, 2.264, 23.605], [4.963, 6.133, 19.999], [2.346, 8.999, 18.795], [7.146, 0.549, 15.094], [6.569, 7.56, 21.634], [8.634, 9.733, 16.504], [5.213, 3.792, 16.561], [10.128, 1.581, 14.935], [9.724, 4.316, 18.945], [4.612, 3.513, 19.197], [4.821, 7.514, 23.586], [1.248, 3.529, 14.167], [6.495, 2.321, 19.362], [3.067, 10.282, 21.839], [10.146, 1.486, 17.816], [4.74, 8.757, 20.104], [4.818, 6.146, 22.114], [1.011, 10.368, 18.319], [7.734, 4.366, 14.418], [6.52, 1.207, 11.822], [0.255, 4.758, 15.191], [9.024, 4.873, 16.076], [4.368, 9.973, 18.278], [4.808, 1.084, 19.909], [1.704, 1.841, 15.847], [0.964, 3.79, 16.683], [5.221, 1.457, 13.566], [4.214, 3.382, 12.226], [5.008, 0.114, 16.275], [1.056, 10.049, 16.378], [6.694, 6.434, 17.714], [10.05, 9.15, 19.053], [3.609, 2.508, 14.947], [6.666, 9.595, 16.153], [8.324, 6.732, 19.827], [10.093, 6.718, 17.87], [10.033, 7.507, 19.64], [2.709, 1.235, 17.889], [10.29, 8.198, 16.025], [0.98, 6.273, 15.643]]}, "notes_on_the_results": {"known_limit": "Where our DFT code holds a lanthanide's 4f shell in the core, it uses pslibrary's PAW files with an added f projector. That projector was set by agreement with VASP, so a repeat in VASP isn't wholly independent. "}, "run_times": ["melt and quench of 2 cells with the learned potential PET-MAD, 64 runs (166 atoms): 2,041 to 7,983 s each on 4 vCPUs (AMD EPYC, Intel Xeon).", "r²SCAN relaxation in our DFT code, 128 runs (166 atoms): 125 to 1,268 s each on 16 vCPUs (AMD EPYC, Intel Xeon).", "HSE06 single point in our DFT code, 4 runs (166 atoms): 578 to 921 s each on 16 vCPUs (AMD EPYC, Intel Xeon)."]}